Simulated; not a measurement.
{"formula": "Y3Au2Zn3", "space_group": "Cmcm", "property": "optical response and colour of a metal", "method": {"name": "r²SCAN", "program": "dft", "known_error": "In our tests on 21 metals, its reflectance near 633 nm missed the measured one by 4 percentage points in the median, but by 19 to 28 in copper, TiN and AuAl₂, and in an earlier test by 38 in VN."}, "notes": ["The spectrum is that of independent particles, without local fields or spin–orbit coupling. The free electrons' damping isn't calculated, but taken as 0.1 eV. The transitions between bands are smeared by 0.1 eV, and their lifetimes, which would smooth peaks and dips, are left out.", "A reflectance is a flat surface's at normal incidence, and the colour is that of its mirror reflection in daylight. They and ε are means over polarisations. The film is free-standing and has that mean ε, and the sunlight is AM1.5G. The sphere is far smaller than the wavelength, and a value for a range is a mean over photon energy.", "r²SCAN puts the filled d bands of Au too high, so any transitions from them begin too low, in a true metal by some tenths of an eV.", "The lowest plasmon is taken as the first energy at which ε₁ rises through zero with an ε₂ under 2, or under 5 if that zero is sharp. The strongest peak of energy loss can lie far higher. Over 8 eV ε₁ often grazes zero, so the plasmon can be many eV wide, and another zero could have counted. Its energy hasn't been tested against measurement."], "values": {"unscreened_plasma_energy_of_free_electrons_eV": 3.11, "least_unscreened_plasma_energy_over_polarisations_eV": 2.54, "polarisation_of_plasmon_and_onset": "along a", "lowest_plasmon_eV": 12.74, "interband_onset_eV": null, "reflectance_percent": {"450 nm": 44, "550 nm": 60, "633 nm": 68, "650 nm": 69}, "permittivity_at_633_nm": {"ε1": -10, "ε2": 10}, "interband_ε2": {"0.5 eV": 108, "0.75 eV": 65, "1 eV": 45, "1.25 eV": 33, "1.5 eV": 23, "2 eV": 9.7, "3 eV": 6.9, "5 eV": 7.1}, "plasmonic_quality_−ε1/ε2_at_633_nm": 1.0, "colour_CIELAB": {"L*": 82, "a*": 0, "b*": 15, "C*": 16}, "sunlight_absorbed_by_an_opaque_piece_percent": 34, "daylight_through_a_10_nm_film_percent": 42, "width_of_hyperbolic_range_eV": 0.0, "absorption_of_a_small_sphere_in_water_um2_per_um3": {"400 to 700 nm": 30, "700 to 1350 nm": 4.3}, "mean_interband_ε2_from_800_to_2500_nm": 50}, "structure": {"cell": {"a": 4.457, "b": 10.397, "c": 14.705}, "sites": [["Y", "4c", 0, 0.1321, 0.25], ["Y", "8f", 0, 0.4034, 0.103], ["Au", "8f", 0, 0.3025, 0.6051], ["Zn", "4c", 0, 0.847, 0.25], ["Zn", "8f", 0, 0.1068, 0.0407]], "relaxed_in": "r²SCAN", "starting_structure": "a calculated one from the Alexandria database"}, "ground_state": {"method": "r²SCAN", "program": "dft", "energy_above_hull_meV_per_atom": 52, "magnetic_order": "none"}, "notes_on_the_results": {"notes": ["The free electrons' plasma energy is 3.11 eV (3.9 along a, 2.5 along b and 2.7 along c). The plasmon is given for light polarised along a, where the crystal conducts best. That polarisation's ε₁ first rises through zero at 3.31 eV, but with an ε₂ of 5.5 that is too damped to count as a plasmon. The lowest zero that is sharp, or has little loss, is the plasmon at 12.74 eV.", "Up to 8 eV, the mean ε₂ of the transitions between bands has a local peak of 7.8 at 5.3 eV. For light polarised along a, the ε₂ of the transitions between bands is already over 1 at 0.3 eV, the lowest energy that is looked at, so no onset is given. A clear window, in which it stays under 1 just above the plasmon, is looked for only where the plasmon lies under 5 eV.", "At 633 nm, by axis, ε is −8.0 + 8.8i along a, −14 + 11i along b and −8.6 + 11i along c. Depending on the polarisation, it reflects 64% along a, 75% along b and 64% along c, a contrast of 11 points.", "The absorption of a small sphere of it in water has no strong, clear peak between 0.5 and 5 eV. The sphere's plasmon needs ε₁ near −3.5 and a small ε₂.", "From 3.27 eV to 3.87 eV, ε₁ is negative for one polarisation and positive for another, and that is the widest of several such stretches. But to count as hyperbolic it has to be larger in size than ε₂ in both, and no such range is 0.05 eV wide. Within that stretch it comes nearest at 3.44 eV, where ε is 0.83 + 5.2i along a, −0.84 + 5.7i along b and 0.46 + 7.2i along c."]}, "run_times": {"this_property": ["r²SCAN single point with independent-particle optics (16 atoms, 225 k-points, 236 bands, k·p interpolation between the k-points): 63 s on 16 vCPUs (AMD EPYC)."]}}